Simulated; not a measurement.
{"formula": "ScCoSi2", "space_group": "Cmcm", "property": "plasma frequency and Fermi velocity", "method": {"name": "r²SCAN", "program": "The DFT code and BoltzTraP2 26.3.1", "known_error": "In our tests on 28 metals, its plasma frequencies missed the measured ones by 13% in the median and were mostly too high, most of all in the magnets Fe and FeSn, at 1.7 and 2.6 times the measured."}, "notes": ["BoltzTraP2 interpolated the bands from 310 irreducible k-points. The sums over the Fermi surface are at 300 K, without spin–orbit coupling. The plasma frequency is Drude's, unscreened. All electrons are taken to have one mean free path λ, which isn't calculated. Correlations that make electrons heavier are left out.", "The remaining notes are on the crystal's structure and ground state.", "r²SCAN puts the magnetic metals Cr, Fe and Co too low in energy beside many of their compounds, so one that has been made can seem unstable, most of all where that element is among its competing phases."], "structure": {"cell": {"a": 3.857, "b": 9.289, "c": 6.122}, "sites": [["Sc", "4c", 0, 0.0698, 0.25], ["Co", "4c", 0, 0.7922, 0.25], ["Si", "8f", 0, 0.3584, 0.0522]], "relaxed_in": "r²SCAN", "starting_structure": "a guess, made by putting other elements into another crystal's structure, and relaxing or resizing it with learned potentials"}, "values": {"plasma_frequency_eV": 3.27, "rms_fermi_velocity_1e5_m_per_s": 4.93, "resistivity_times_mean_free_path_1e-16_ohm_m2": 25.3, "lowest_plasma_frequency_eV": 2.99, "highest_plasma_frequency_eV": 3.56, "resistivity_times_mean_free_path_along_best_axis_1e-16_ohm_m2": 22.3, "resistivity_times_mean_free_path_along_worst_axis_1e-16_ohm_m2": 31.7}, "ground_state": {"method": "r²SCAN", "program": "dft", "energy_above_hull_meV_per_atom": 34, "magnetic_order": "none"}, "notes_on_the_results": {"notes": ["The plasma frequency is 3.56 eV along b, 3.25 along c and 2.99 along a, with a root mean square of 3.27. On their own k-mesh, these sums have 0.23 states per eV and atom at the Fermi level.", "The resistivity times λ is 22.3 × 10⁻¹⁶ Ω m² along b, 23.6 along c and 31.7 along a, with a harmonic mean of 25.3.", "The remaining notes are on the crystal's structure and ground state.", "The crystal lies 34 meV per atom above another structure of this formula, one from our own calculations in space group P6_3/mmc."]}, "run_times": {"this_property": ["r²SCAN single point with band energies (8 atoms, 480 k-points, bands at 144 k-points): 22 s on 4 vCPUs (AMD EPYC).", "r²SCAN single point with band energies, 2 runs (8 atoms, 480 k-points): 7 s (bands at 310 k-points) and 8 s (bands at 320 k-points) on 16 vCPUs (AMD EPYC).", "BoltzTraP2, band interpolation and Boltzmann transport, 2 runs (8 atoms, 6 bands): 4 s (310 irreducible k-points) and 5 s (144 irreducible k-points) on 4 vCPUs (AMD EPYC).", "Together these used 6.1 vCPU-minutes."]}}